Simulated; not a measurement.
{"formula": "Pd3Pt6Ag", "space_group": "P-3m1", "property": "electric field gradients and quadrupole couplings", "method": {"name": "r²SCAN", "program": "dft", "known_error": "In our tests on 74 crystals, none a known magnet or with a U, 83 quadrupole couplings lay typically 10% from the measured ones, but small ones can be far off, and in four salts with nearly degenerate d orbitals Fe's Mössbauer splittings were mostly 1.6 to 3 times too large."}, "notes": ["Spin–orbit coupling is left out, which can move the gradients at and beside Pt. In our tests it moved some heavy elements' by next to nothing, and Bi's in Bi₂Se₃ by over half.", "The gradients are those of the magnetic state, whose order, uneven filling of the orbitals or slight distortion can give a site a gradient or an asymmetry that the structure's symmetry forbids."], "caution": "Some of these results are doubtful; see the notes after them.", "structure": {"cell": {"a": 2.767, "c": 23.122}, "sites": [["Pd", "1a", 0, 0, 0], ["Pd", "2c", 0, 0, 0.2962], ["Pt", "2d", "1/3", "2/3", 0.098], ["Pt", "2d", "1/3", "2/3", 0.3962], ["Pt", "2d", "1/3", "2/3", 0.8021], ["Ag", "1b", 0, 0, 0.5]], "relaxed_in": "r²SCAN", "starting_structure": "a calculated one from the Alexandria database"}, "values": {"sites": null}, "ground_state": {"method": "r²SCAN", "program": "dft", "energy_above_hull_meV_per_atom": 17, "magnetic_order": "ferromagnetic", "kind_of_order_is_decided_in_this_method": false}, "notes_on_the_results": {"notes": ["The gradients are for atoms at rest. Vzz is the tensor's principal value of largest size, in 10²¹ V/m², and η its asymmetry. A site's number counts its element's sites in the structure's order. None is given as a value, since a gradient at Pt didn't settle.", "The gradient at Pt1 didn't settle, since its Vzz of about −0.57 changes by 0.19 on a coarser mesh of k-points.", "At Pt2, Vzz = −3.92 along c and η = 0.", "At Pt3, Vzz = −1.08 along c and η = 0. A coarser mesh of k-points changes it by 21%.", "By Löwdin's projections, Pt2's d orbitals hold 9.02 electrons, and dxy + dx²−y² − (dxz + dyz)/2 − dz² is −0.26, with z along the axis of Vzz; Pt3's d orbitals hold 8.93 electrons, and dxy + dx²−y² − (dxz + dyz)/2 − dz² is −0.08, with z along the axis of Vzz. These counts move charge from anions to cations, so they compare only between sites with like neighbours, and to about 0.03 electron. A positive imbalance makes Vzz more positive, but uneven p orbitals, which aren't counted, often outweigh it.", "Vzz at other sites: Pd1 +1.15, Pd2 −0.44, Ag −4.20.", "At another element's site that isn't called unsure, a coarser mesh of k-points may change the gradient by up to a quarter, or by 0.04 × 10²¹ V/m² where it is small.", "The remaining notes are on the crystal's structure and ground state.", "The magnetic order is undecided, since the lowest states are too close to rank with confidence. DFT often gives a metal weak moments that the real one lacks, so this one's may not be real.", "The moments vanish in a run with spin–orbit coupling, so the magnetic order that is given may exist only without it."]}, "run_times": {"this_property": ["r²SCAN single point with electric field gradients, 2 runs (10 atoms, spin-polarised, 800 eV cutoff): 2.4 min (1,521 k-points) and 3.9 min (3,364 k-points) on 16 vCPUs (Intel Xeon).", "r²SCAN single point (10 atoms, 882 k-points, spin-polarised): 69 s on 16 vCPUs (Intel Xeon).", "Together these used 2.0 vCPU-hours."]}}